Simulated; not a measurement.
{"material": "amorphous SiO₂/largely crystalline HfO₂ with an oxide layer of 75% Ta and 25% Nb", "family": "dipole layers between amorphous silica and largely crystalline hafnia", "design": {"dopant": "Ta", "codopant": "Nb", "share": 25}, "added_cations_1e14_per_cm2": {"Nb": 1.81, "Ta": 5.44}, "method": "Learned potentials made this structure. NEP89 quenched the two films, and PET-MAD relaxed them, and then, with every mass set to 25 u, melted the middle of the stack at 5000 K, held it at 3200 K for 4.5 ps, cooled it to 1400 K in 9 ps and then to 100 K, and relaxed it. r²SCAN at 500 eV (PAW, Γ point, dipole correction) then relaxed it for up to 12 steps, towards 0.12 eV/Å. Atoms tagged 0 stayed where the potentials put them, and those tagged 2 moved as one body. The undoped stacks' and crystalline oxides' values were calculated beforehand in the DFT code, with the same PAW files. A threshold shift is the vacuum step of a blank, which is the same stack with a layer of HfO₂, less this stack's.", "check_against_measurements": "This method missed its check: for six elements, differences between mean shifts were 0.32 V off, where 0.25 was allowed and predicting no change gives 0.44. That supports a large change's direction, and not its size. The other quantities are unchecked. No measured shift was compared for Nb.", "limits": "There is no silicon channel, gate metal or fixed charge, and the layer was put at the interface by hand. The potentials have no explicit long-range electrostatics. PET-MAD's energies favour large dipoles more than r²SCAN's do, so it probably exaggerates differences between layers. The slab's free faces can set its gap. The melt's height is fixed by an assumed volume for each oxide, which the added thickness mostly repeats.", "note": "This is one small glass. Its step scatters from glass to glass by 0.6 to 1.2 V, depending on the layer, so only the mean of many is a prediction. A state's shares are as the DFT code divides it among the atoms, and another division would give other shares.", "zero_of_the_shifts": "The blank only adds HfO₂ to HfO₂, which should shift nothing, yet its vacuum step lies 0.26 ± 0.05 V from that of the stack with no layer, for an unknown cause. So the zero of these shifts is unsure by about that much, and those from the blank were mostly more negative than the measured ones. This layer's mean shift is negative from the blank and positive from the stack with no layer, so the calculation doesn't show which way it moves a threshold.", "threshold_shift_of_all_cells_V": {"mean": -0.196, "standard_error": 0.076, "cells": 127, "mean_from_the_stack_with_no_layer": 0.067}, "r2SCAN": {"vacuum_step_hafnia_less_silica_eV": -0.428, "slab_gap_eV": 3.32, "highest_filled_state_shares": {"Si": 0.0, "O": 0.95, "Hf": 0.04, "Ta": 0.01, "Nb": 0.0}, "lowest_empty_state_shares": {"Si": 0.0, "O": 0.35, "Hf": 0.04, "Ta": 0.18, "Nb": 0.43}, "threshold_shift_V": -1.08, "largest_force_left_eV_per_angstrom": 0.102, "dopants": {"Nb": {"effective_coordination_number": 4.19, "oxygen_bond_angstrom": 1.875, "share_of_its_oxygens_on_Si": 0.0, "share_of_its_oxygens_on_Hf": 0.5}, "Ta": {"effective_coordination_number": 4.57, "oxygen_bond_angstrom": 1.902, "share_of_its_oxygens_on_Si": 0.21, "share_of_its_oxygens_on_Hf": 0.64}}, "Si_O_Si_bridges": 44, "oxygens_on_one_Si": 8, "O_O_bonds": 0}, "structure_from_the_learned_potentials": {"cell_angstrom": [10.5, 10.5, 30.0], "elements": "Si O O O O O O Si O Si O O Si O Si Si O O O O O O O Si O Si Si Si O Si O O Si O Si O O O Si Si O O O O O O Si Si O O O O O O Si Si O O O O O Si Si O O O O Si O Si O Si O Hf Hf O Hf Hf Hf O O Hf Hf O O Hf Hf O Hf O O O O O O O Hf O Hf Hf O O O Hf O O O O O O Hf O O Hf O O O Hf O O O Hf O O O Hf O Hf O O O O O O O Hf Hf O Hf Hf O O O O O O O Ta O O Ta O O O O O Ta O O O O O O Nb O Nb O Ta O Ta O Ta", "tags": "0001010101010001011001101010100111000001011010011110001100101100101111101222212122212212112121222111122122112211111112222221122111212121122121111111111111111111111111111111", "positions_angstrom": [[4.192, 7.309, 6.371], [10.113, 2.678, 7.047], [5.676, 0.878, 5.249], [8.424, 8.304, 16.706], [7.445, 2.252, 6.755], [4.148, 7.709, 12.715], [2.158, 2.069, 6.526], [5.521, 8.194, 12.041], [2.629, 6.923, 6.144], [0.108, 1.468, 11.563], [1.363, 6.406, 8.472], [2.613, 5.375, 10.778], [7.486, 5.762, 8.706], [6.693, 7.176, 8.592], [5.198, 10.013, 6.068], [8.575, 0.285, 9.869], [8.448, 8.192, 6.505], [7.726, 5.566, 10.283], [9.178, 7.624, 11.66], [10.499, 6.681, 6.104], [5.989, 3.708, 5.381], [3.802, 3.196, 10.093], [1.156, 7.45, 10.918], [3.377, 1.341, 7.321], [1.107, 9.143, 12.817], [1.363, 6.176, 6.844], [0.298, 10.129, 13.943], [5.959, 2.256, 6.131], [5.946, 9.628, 12.663], [1.162, 3.162, 7.207], [6.44, 9.789, 7.089], [6.38, 3.428, 13.948], [1.304, 6.056, 10.071], [9.994, 0.24, 10.687], [8.837, 1.728, 7.352], [5.156, 6.067, 6.012], [8.263, 9.516, 8.908], [6.666, 4.734, 7.751], [5.213, 7.354, 9.209], [10.014, 4.292, 11.841], [4.788, 8.552, 5.465], [5.565, 1.756, 12.083], [4.862, 5.817, 9.708], [4.737, 2.256, 7.231], [7.39, 0.358, 10.924], [1.644, 3.34, 8.763], [6.424, 5.077, 6.157], [6.635, 0.559, 12.32], [5.473, 7.28, 18.829], [1.6, 1.882, 11.033], [8.794, 5.163, 12.48], [8.926, 6.031, 8.022], [8.643, 1.626, 8.959], [3.774, 10.405, 6.737], [5.215, 3.132, 12.866], [8.074, 6.383, 11.658], [4.245, 7.67, 7.969], [7.83, 5.786, 5.657], [5.209, 8.378, 10.44], [1.404, 4.589, 6.521], [0.709, 4.069, 12.918], [0.211, 7.813, 12.19], [8.938, 6.659, 6.512], [8.978, 0.225, 6.74], [9.477, 9.178, 14.156], [2.813, 1.052, 8.819], [0.067, 5.1, 10.532], [2.467, 2.342, 9.745], [0.184, 1.026, 13.127], [4.093, 4.722, 10.6], [6.725, 7.082, 12.225], [8.029, 9.513, 7.297], [1.008, 9.692, 21.117], [9.33, 1.635, 24.324], [4.083, 9.468, 23.223], [0.584, 8.029, 24.748], [5.831, 1.633, 24.325], [2.053, 3.578, 17.688], [9.33, 6.884, 24.323], [7.616, 9.392, 19.012], [2.332, 8.352, 22.931], [7.58, 9.471, 23.226], [2.332, 6.881, 24.32], [1.794, 3.26, 15.602], [0.578, 5.589, 24.69], [0.582, 4.218, 23.222], [9.238, 5.547, 20.519], [7.576, 5.591, 24.696], [1.917, 1.274, 20.746], [9.079, 3.995, 19.024], [7.582, 2.783, 24.75], [5.649, 4.584, 19.214], [5.832, 3.104, 22.935], [1.096, 6.937, 20.151], [7.583, 8.033, 24.751], [4.081, 8.03, 24.749], [7.58, 4.221, 23.224], [3.878, 1.794, 20.976], [5.363, 0.722, 20.613], [5.425, 6.011, 20.61], [7.463, 6.682, 20.42], [2.332, 3.101, 22.929], [4.079, 2.78, 24.749], [0.898, 6.688, 18.102], [7.577, 0.342, 24.699], [9.32, 0.382, 22.739], [5.499, 0.864, 18.573], [5.525, 1.414, 15.359], [0.584, 2.78, 24.748], [2.327, 0.377, 22.738], [2.33, 5.167, 20.56], [4.164, 9.569, 21.039], [2.308, 0.088, 19.156], [2.588, 7.491, 13.864], [3.711, 2.869, 13.466], [0.448, 4.578, 21.145], [4.731, 5.858, 16.507], [0.582, 9.468, 23.222], [9.33, 8.356, 22.935], [5.827, 0.381, 22.739], [0.578, 0.339, 24.692], [4.081, 4.219, 23.222], [2.328, 5.627, 22.737], [7.288, 5.665, 17.389], [9.439, 6.651, 18.735], [5.832, 6.881, 24.324], [5.826, 5.63, 22.737], [4.192, 7.617, 17.194], [10.454, 1.852, 20.761], [4.117, 4.502, 21.192], [4.082, 0.338, 24.694], [0.621, 7.537, 16.259], [5.832, 8.354, 22.935], [8.778, 1.459, 18.599], [9.319, 5.631, 22.738], [8.869, 4.44, 16.912], [7.471, 7.383, 18.454], [9.331, 3.105, 22.935], [2.332, 1.632, 24.322], [2.45, 8.603, 20.282], [4.081, 5.588, 24.693], [2.466, 8.207, 18.2], [7.918, 4.104, 21.139], [9.002, 3.006, 15.442], [9.627, 2.766, 11.44], [3.635, 6.92, 20.679], [8.971, 5.864, 15.388], [9.544, 7.6, 15.357], [1.003, 10.335, 15.367], [3.349, 0.227, 16.671], [1.527, 0.078, 17.314], [6.938, 3.258, 16.765], [3.225, 8.118, 15.501], [7.645, 1.032, 13.5], [0.477, 6.935, 13.541], [2.083, 3.164, 19.649], [2.23, 3.883, 14.002], [5.561, 9.019, 16.764], [7.29, 1.456, 20.788], [0.392, 4.847, 17.276], [10.41, 9.689, 17.897], [7.68, 0.528, 16.298], [5.0, 4.457, 11.923], [5.181, 0.354, 16.824], [2.535, 5.478, 18.466], [8.608, 10.319, 17.783], [2.872, 5.573, 14.23], [8.777, 2.459, 20.279], [4.02, 3.289, 17.269], [5.532, 4.402, 17.405], [0.998, 1.77, 17.529], [7.387, 2.141, 15.055]]}, "structure_after_r2SCAN": {"cell_angstrom": [10.5, 10.5, 30.0], "elements": "Si O O O O O O Si O Si O O Si O Si Si O O O O O O O Si O Si Si Si O Si O O Si O Si O O O Si Si O O O O O O Si Si O O O O O O Si Si O O O O O Si Si O O O O Si O Si O Si O Hf Hf O Hf Hf Hf O O Hf Hf O O Hf Hf O Hf O O O O O O O Hf O Hf Hf O O O Hf O O O O O O Hf O O Hf O O O Hf O O O Hf O O O Hf O Hf O O O O O O O Hf Hf O Hf Hf O O O O O O O Ta O O Ta O O O O O Ta O O O O O O Nb O Nb O Ta O Ta O Ta", "tags": "0001010101010001011001101010100111000001011010011110001100101100101111101222212122212212112121222111122122112211111112222221122111212121122121111111111111111111111111111111", "positions_angstrom": [[4.192, 7.309, 6.371], [10.113, 2.678, 7.047], [5.676, 0.878, 5.249], [8.25, 8.413, 16.7], [7.445, 2.252, 6.755], [4.086, 7.776, 12.622], [2.158, 2.069, 6.526], [5.488, 8.219, 12.003], [2.629, 6.923, 6.144], [0.088, 1.465, 11.55], [1.363, 6.406, 8.472], [2.555, 5.357, 10.758], [7.486, 5.762, 8.706], [6.693, 7.176, 8.592], [5.198, 10.013, 6.068], [8.565, 0.29, 9.883], [8.448, 8.192, 6.505], [7.676, 5.534, 10.275], [9.088, 7.611, 11.627], [10.499, 6.681, 6.104], [5.989, 3.708, 5.381], [3.793, 3.203, 10.068], [1.076, 7.43, 10.888], [3.377, 1.341, 7.321], [0.999, 9.136, 12.744], [1.363, 6.176, 6.844], [0.254, 10.116, 13.914], [5.959, 2.256, 6.131], [5.944, 9.628, 12.649], [1.162, 3.162, 7.207], [6.44, 9.789, 7.089], [6.138, 3.41, 14.029], [1.248, 6.035, 10.059], [10.004, 0.228, 10.661], [8.837, 1.728, 7.352], [5.156, 6.067, 6.012], [8.263, 9.516, 8.908], [6.666, 4.734, 7.751], [5.213, 7.354, 9.209], [9.937, 4.276, 11.792], [4.788, 8.552, 5.465], [5.492, 1.748, 12.083], [4.833, 5.836, 9.736], [4.737, 2.256, 7.231], [7.436, 0.418, 10.999], [1.644, 3.34, 8.763], [6.424, 5.077, 6.157], [6.597, 0.586, 12.363], [5.022, 7.409, 18.903], [1.58, 1.884, 11.022], [8.718, 5.132, 12.453], [8.926, 6.031, 8.022], [8.643, 1.626, 8.959], [3.774, 10.405, 6.737], [5.051, 3.094, 12.879], [7.999, 6.362, 11.651], [4.245, 7.67, 7.969], [7.83, 5.786, 5.657], [5.23, 8.424, 10.396], [1.404, 4.589, 6.521], [0.636, 4.074, 12.852], [0.122, 7.792, 12.157], [8.938, 6.659, 6.512], [8.978, 0.225, 6.74], [9.392, 9.241, 14.138], [2.813, 1.052, 8.819], [-0.004, 5.082, 10.481], [2.46, 2.34, 9.747], [0.149, 1.029, 13.114], [4.047, 4.728, 10.604], [6.648, 7.061, 12.206], [8.029, 9.513, 7.297], [0.561, 9.822, 21.121], [8.86, 1.792, 24.347], [3.612, 9.626, 23.246], [0.114, 8.187, 24.771], [5.361, 1.791, 24.348], [1.691, 3.633, 17.72], [8.86, 7.042, 24.346], [7.527, 9.435, 19.106], [1.862, 8.509, 22.954], [7.11, 9.629, 23.249], [1.862, 7.039, 24.343], [1.589, 3.573, 15.6], [0.108, 5.746, 24.713], [0.111, 4.375, 23.245], [8.756, 5.687, 20.51], [7.106, 5.748, 24.72], [1.515, 1.376, 20.765], [8.591, 4.061, 19.073], [7.112, 2.941, 24.773], [5.287, 4.703, 19.269], [5.362, 3.261, 22.958], [0.63, 7.071, 20.144], [7.112, 8.19, 24.774], [3.61, 8.187, 24.772], [7.11, 4.378, 23.248], [3.473, 1.943, 20.993], [4.932, 0.845, 20.676], [4.977, 6.152, 20.629], [7.017, 6.816, 20.372], [1.861, 3.259, 22.952], [3.609, 2.938, 24.772], [0.489, 6.734, 18.119], [7.106, 0.499, 24.722], [8.849, 0.54, 22.762], [5.253, 0.832, 18.635], [5.224, 1.362, 15.496], [0.114, 2.937, 24.771], [1.857, 0.535, 22.761], [1.869, 5.274, 20.594], [3.72, 9.71, 21.088], [1.999, 0.15, 19.204], [2.503, 7.499, 13.726], [3.545, 2.802, 13.45], [-0.035, 4.721, 21.153], [4.252, 5.962, 16.627], [0.112, 9.625, 23.245], [8.86, 8.513, 22.958], [5.356, 0.538, 22.762], [0.108, 0.496, 24.715], [3.611, 4.376, 23.245], [1.858, 5.784, 22.76], [6.847, 5.803, 17.342], [8.988, 6.66, 18.655], [5.361, 7.039, 24.347], [5.355, 5.788, 22.76], [3.854, 7.801, 17.203], [10.095, 2.004, 20.92], [3.66, 4.637, 21.203], [3.612, 0.496, 24.717], [0.376, 7.508, 16.234], [5.362, 8.512, 22.958], [8.641, 1.496, 18.756], [8.849, 5.788, 22.761], [8.471, 4.574, 16.991], [7.008, 7.533, 18.373], [8.861, 3.263, 22.958], [1.861, 1.79, 24.345], [2.002, 8.713, 20.312], [3.611, 5.745, 24.716], [2.07, 8.28, 18.198], [7.466, 4.244, 21.177], [8.69, 3.019, 15.641], [9.58, 2.741, 11.398], [3.17, 7.044, 20.718], [8.661, 5.95, 15.396], [9.297, 7.666, 15.358], [1.045, 10.266, 15.299], [3.392, -0.337, 16.914], [1.48, -0.051, 17.289], [6.539, 3.365, 16.8], [3.061, 8.095, 15.382], [7.466, 1.063, 13.646], [0.398, 6.907, 13.485], [1.616, 3.225, 19.675], [2.13, 3.941, 13.961], [5.64, 8.808, 16.897], [6.896, 1.574, 20.799], [-0.012, 4.859, 17.352], [10.268, 9.729, 17.831], [7.352, 0.564, 16.5], [4.899, 4.435, 11.95], [5.219, 0.194, 16.923], [2.098, 5.544, 18.54], [8.494, 10.392, 17.914], [2.886, 5.592, 14.006], [8.406, 2.587, 20.421], [3.662, 3.364, 17.388], [5.134, 4.52, 17.466], [1.041, 1.689, 17.332], [7.087, 2.174, 15.197]]}, "run_times": ["melt and quench of 2 cells with the learned potential PET-MAD, 64 runs (172 atoms): 3,466 to 6,627 s each on 4 vCPUs (AMD EPYC, Intel Xeon).", "r²SCAN relaxation, 128 runs (172 atoms): 137 to 808 s each on 16 vCPUs (AMD EPYC, Intel Xeon).", "HSE06 single point, 4 runs (172 atoms): 474 to 618 s each on 16 vCPUs (AMD EPYC)."]}